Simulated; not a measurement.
{"formula": "ThPdAl", "space_group": "P-62m", "property": "optical response and colour of a metal", "method": {"name": "r²SCAN", "program": "dft", "known_error": "In our tests on 21 metals, its reflectance near 633 nm missed the measured one by 4 percentage points in the median, but by 19 to 28 in copper, TiN and AuAl₂, and in an earlier test by 38 in VN."}, "notes": ["The spectrum is that of independent particles, without local fields or spin–orbit coupling. The free electrons' damping isn't calculated, but taken as 0.1 eV. The transitions between bands are smeared by 0.1 eV, and their lifetimes, which would smooth peaks and dips, are left out.", "A reflectance is a flat surface's at normal incidence, and the colour is that of its mirror reflection in daylight. They and ε are means over polarisations. The film is free-standing and has that mean ε, and the sunlight is AM1.5G. The sphere is far smaller than the wavelength, and a value for a range is a mean over photon energy.", "The lowest plasmon is taken as the first energy at which ε₁ rises through zero with an ε₂ under 2, or under 5 if that zero is sharp. The strongest peak of energy loss can lie far higher. Over 8 eV ε₁ often grazes zero, so the plasmon can be many eV wide, and another zero could have counted. Its energy hasn't been tested against measurement."], "values": {"unscreened_plasma_energy_of_free_electrons_eV": 2.96, "least_unscreened_plasma_energy_over_polarisations_eV": 2.42, "polarisation_of_plasmon_and_onset": "along c", "lowest_plasmon_eV": 14.52, "interband_onset_eV": null, "reflectance_percent": {"450 nm": 54, "550 nm": 61, "633 nm": 58, "650 nm": 59}, "permittivity_at_633_nm": {"ε1": -2.0, "ε2": 25}, "interband_ε2": {"0.5 eV": 48, "0.75 eV": 41, "1 eV": 44, "1.25 eV": 36, "1.5 eV": 39, "2 eV": 25, "3 eV": 11, "5 eV": 8.7}, "plasmonic_quality_−ε1/ε2_at_633_nm": 0.08, "colour_CIELAB": {"L*": 81, "a*": -1, "b*": 5, "C*": 5}, "sunlight_absorbed_by_an_opaque_piece_percent": 40, "daylight_through_a_10_nm_film_percent": 21, "width_of_hyperbolic_range_eV": 0.0, "absorption_of_a_small_sphere_in_water_um2_per_um3": {"400 to 700 nm": 16, "700 to 1350 nm": 4.0}, "mean_interband_ε2_from_800_to_2500_nm": 41}, "structure": {"cell": {"a": 7.261, "c": 4.216}, "sites": [["Th", "3f", 0.4222, 0, 0], ["Pd", "1a", 0, 0, 0], ["Pd", "2d", "1/3", "2/3", 0.5], ["Al", "3g", 0.7708, 0, 0.5]], "relaxed_in": "r²SCAN", "starting_structure": "a calculated one from the Materials Project"}, "ground_state": {"method": "r²SCAN", "program": "dft", "energy_above_hull_meV_per_atom": 0, "magnetic_order": "none"}, "notes_on_the_results": {"notes": ["The free electrons' plasma energy is 2.96 eV (2.4 across c and 3.8 along c). The plasmon is given for light polarised along c, where the crystal conducts best. That polarisation's ε₁ first rises through zero at 1.38 eV, but with an ε₂ of 21 that is too damped to count as a plasmon. The lowest zero that is sharp, or has little loss, is the plasmon at 14.52 eV.", "For light polarised along c, the ε₂ of the transitions between bands is already over 1 at 0.3 eV, the lowest energy that is looked at, so no onset is given. A clear window, in which it stays under 1 just above the plasmon, is looked for only where the plasmon lies under 5 eV.", "At 633 nm, depending on the polarisation, it reflects 60% across c and 56% along c, a contrast of 3 points by the unrounded values.", "The absorption of a small sphere of it in water has no strong, clear peak between 0.5 and 5 eV, but rises to 54 μm² per μm³ by 5 eV. The sphere's plasmon needs ε₁ near −3.5 and a small ε₂.", "From 3.41 eV to 4.75 eV, ε₁ is negative for one polarisation and positive for another, and that is the widest of several such stretches. But to count as hyperbolic it has to be larger in size than ε₂ in both, and no such range is 0.05 eV wide. Within that stretch it comes nearest at 3.56 eV, where ε is −1.4 + 10i across c and 1.4 + 8.5i along c."]}, "run_times": {"this_property": ["r²SCAN single point with independent-particle optics (9 atoms, 360 k-points, 106 empty bands): 56 min on 4 vCPUs (AMD EPYC)."]}}